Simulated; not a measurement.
{"formula": "ScPaV2O8", "space_group": "I-4", "property": "band gap", "method": {"name": "HSE06, without phonons or spin–orbit coupling, but for the values that name the coupling", "program": "dft", "known_error": "In our tests on seven magnetic oxides of Ti or V, HSE06's gap was 0.9 to 2.2 eV wider than the measured one."}, "notes": ["The least direct gap is taken within one spin.", "HSE06's band edges were sought on its k-mesh, at points where the ground state's bands lie at or near their edges, and where its own levels pointed to a narrower gap. So a place that symmetry doesn't fix is usually taken from those bands, and is only rough.", "HSE06 can hold up moments and open a false gap in a compound that is really a metal, as many with one d electron or a mixed valence are.", "That is with the moments along c, and is only an estimate, since a magnet's band edges may be other states in the two methods.", "Coordinates of k are in the reciprocal axes of the conventional cell.", "The remaining notes are on the crystal's structure and ground state.", "Few compounds of Pa have been made, so a missing competing phase is likelier than usual.", "r²SCAN can choose the wrong magnetic order, or give one to a crystal that really has none."], "values": {"band_gap_eV": 2.18, "gap_type": "indirect", "valence_top_at": "Γ", "conduction_bottom_at": "near k = (0.16, 0.24, 0.97)", "least_direct_gap_eV": 2.25, "least_direct_gap_at": "Γ", "band_gap_with_spin_orbit_eV": 2.18, "sizes_of_the_largest_moments_within_atomic_spheres_μB": {"V": 0.74}}, "structure": {"cell": {"a": 5.013, "c": 10.702}, "sites": [["Sc", "2a", 0, 0, 0], ["Pa", "2c", 0, 0.5, 0.25], ["V", "2b", 0, 0, 0.5], ["V", "2d", 0, 0.5, 0.75], ["O", "8g", 0.1668, 0.2355, 0.8332], ["O", "8g", 0.1777, 0.7394, 0.4186]], "relaxed_in": "r²SCAN", "starting_structure": "a calculated one from the Alexandria database"}, "ground_state": {"method": "r²SCAN", "program": "dft", "energy_above_hull_meV_per_atom": 64, "band_gap_eV": 0.24, "band_gap_with_spin_orbit_eV": 0.24, "magnetic_order": "ferromagnetic"}, "notes_on_the_results": {"notes": ["Both edges belong to the majority spin.", "Spin–orbit coupling doesn't change the gap in r²SCAN on this structure, and so is taken not to change HSE06's.", "The coupling changes the ground state's gap by at most a third, and on average narrows its direct gaps by under a third of the least one, so the bands are taken not to be inverted by it."]}, "run_times": {"this_property": ["HSE06 single point with band energies, 2 runs (12 atoms, 4×4×4 k-mesh, bands at 3 k-points, spin-polarised): 92 s to 2.1 min each on 16 vCPUs (Intel Xeon)."]}}